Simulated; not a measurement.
{"formula": "La2CoInGa", "space_group": "P4/mmm", "property": "plasma frequency and Fermi velocity", "method": {"name": "r²SCAN", "program": "The DFT code and BoltzTraP2 26.3.1", "known_error": "In our tests on 28 metals, its plasma frequencies missed the measured ones by 13% in the median and were mostly too high, most of all in the magnets Fe and FeSn, at 1.7 and 2.6 times the measured."}, "notes": ["BoltzTraP2 interpolated the bands from 990 irreducible k-points. The sums over the Fermi surface are at 300 K, without spin–orbit coupling. The plasma frequency is Drude's, unscreened. All electrons are taken to have one mean free path λ, which isn't calculated. Correlations that make electrons heavier are left out.", "The remaining notes are on the crystal's structure and ground state.", "r²SCAN puts the magnetic metals Cr, Fe and Co too low in energy beside many of their compounds, so one that has been made can seem unstable, most of all where that element is among its competing phases."], "values": {"plasma_frequency_eV": 3.36, "rms_fermi_velocity_1e5_m_per_s": 4.65, "resistivity_times_mean_free_path_1e-16_ohm_m2": 22.1, "lowest_plasma_frequency_eV": 2.8, "highest_plasma_frequency_eV": 3.61, "resistivity_times_mean_free_path_along_best_axis_1e-16_ohm_m2": 19.2, "resistivity_times_mean_free_path_along_worst_axis_1e-16_ohm_m2": 31.7}, "structure": {"cell": {"a": 5.246, "c": 4.67}, "sites": [["La", "2e", 0, 0.5, 0.5], ["Co", "1b", 0, 0, 0.5], ["In", "1c", 0.5, 0.5, 0], ["Ga", "1a", 0, 0, 0]], "relaxed_in": "r²SCAN", "starting_structure": "a calculated one from the Alexandria database"}, "ground_state": {"method": "r²SCAN", "program": "dft", "energy_above_hull_meV_per_atom": 134, "magnetic_order": "none"}, "notes_on_the_results": {"notes": ["The plasma frequency is 3.61 eV in the ab plane and 2.80 along c, with a root mean square of 3.36. On their own k-mesh, these sums have 0.51 states per eV and atom at the Fermi level.", "The resistivity times λ is 19.2 × 10⁻¹⁶ Ω m² in the ab plane and 31.7 along c, with a harmonic mean of 22.1."]}, "run_times": {"this_property": ["r²SCAN single point with band energies, 5 runs (5 atoms, 360 k-points): from 22 s to 50 s (both of those: bands at 320 k-points) on 4 vCPUs (Intel Xeon), summing to 2.7 min.", "r²SCAN single point with band energies, 2 runs (5 atoms, 360 k-points): 7 s (bands at 385 k-points) and 19 s (bands at 990 k-points) on 16 vCPUs.", "BoltzTraP2, band interpolation and Boltzmann transport, 4 runs (5 atoms, 6 bands): from 5 s (70 irreducible k-points) to 9 s (990 irreducible k-points) on 4 vCPUs (AMD EPYC), summing to 25 s.", "Together these used 19 vCPU-minutes."]}}